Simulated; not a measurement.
{"formula": "Ba6Lu2Mo3O18", "space_group": "R-3m", "property": "spin–orbit splittings at the band edges", "method": {"name": "r²SCAN with spin–orbit coupling", "program": "dft", "known_error": "In our tests on 11 semiconductors with no atom heavier than tellurium, r²SCAN's split-off energies were typically 5% under the measured ones (in Carrier and Wei, arXiv:cond-mat/0403409), while its gaps are usually too narrow, and its spin splittings have had only one test against measurement (Sakano et al., arXiv:1205.3005)."}, "notes": ["The bands, and so the gap, were made self-consistent with spin–orbit coupling, with no atom moved.", "The crystal has an inversion, which with time reversal keeps every level twofold, so no band's spins are split.", "r²SCAN puts lutetium's filled 4f level too high, so it may form the valence top here or mix into it, where a real crystal's doesn't.", "Coordinates of k are in the reciprocal axes of the conventional cell.", "The remaining notes are on the crystal's structure and ground state.", "The gap in r²SCAN is typically 20 to 30% too narrow, by our tests."], "caution": "Some of these results are doubtful; see the notes after them.", "values": {"r²SCAN_gap_without_the_coupling_eV": 2.27, "r²SCAN_gap_with_the_coupling_eV": 2.18, "valence_top_at": "Γ", "conduction_bottom_at": "zone-boundary point k = (0.5, 0, 0.5)", "valence_spin_splitting_meV": 0, "valence_spin_splitting_coefficient_α_eV_Å": 0, "conduction_spin_splitting_meV": 0, "conduction_spin_splitting_coefficient_α_eV_Å": 0}, "structure": {"cell": {"a": 5.85, "c": 42.529}, "sites": [["Ba", "6c", 0, 0, 0.0871], ["Ba", "6c", 0, 0, 0.1887], ["Ba", "6c", 0, 0, 0.3638], ["Lu", "6c", 0, 0, 0.2753], ["Mo", "3a", 0, 0, 0], ["Mo", "6c", 0, 0, 0.4493], ["O", "18h", 0.1558, 0.8442, 0.4183], ["O", "18h", 0.1558, 0.8442, 0.9741], ["O", "18h", 0.1579, 0.8421, 0.5302]], "relaxed_in": "r²SCAN", "starting_structure": "a guess, made by putting other elements into another crystal's structure, and relaxing or resizing it with learned potentials"}, "ground_state": {"method": "r²SCAN", "program": "dft", "energy_above_hull_meV_per_atom": 0, "magnetic_order": "none"}, "notes_on_the_results": {"notes": ["Without the coupling, the valence edge at Γ has three levels within 81 meV. With it, the second pair of levels there lies 21 meV lower than the first, and the third 128 meV lower. The closest fit to one threefold level has a split-off energy of 86 meV. That doesn't count as a value, since without the coupling another level lies only 51 meV beyond them, and may be among those pairs.", "Without the coupling, the conduction edge isn't a threefold level that lies clear of the other bands, so it gets no split-off energy."]}, "run_times": {"this_property": ["r²SCAN+SOC single point with band energies (29 atoms, 25 k-points, with a search for the band edges over many further k-points): 34 s on 16 vCPUs (Intel Xeon)."]}}